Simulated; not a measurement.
{"formula": "Zn2V3O8", "space_group": "C2/m", "property": "band gap and magnetic moments under pressure", "method": {"name": "r²SCAN+U (U = 1 eV on V), from cells of slightly less and more volume with the shape and atoms relaxed, at 0 K", "program": "dft", "known_error": "In our tests of r²SCAN on nine mostly stiff crystals without moments, the gap's dE/d ln V was on average 1.0 eV from the measured one and its dE/dP 7 meV per GPa, though a soft crystal's error per GPa can be many times that, and those tests say nothing of a magnet's slopes."}, "notes": ["The remaining notes are on the crystal's structure and ground state.", "r²SCAN+U can choose the wrong magnetic order, or give one to a crystal that really has none.", "A U can give moments to a compound with one d electron that really has none, as it does the metal SrVO₃, and VO₂, whose ions really pair."], "caution": "The crystal's structure or ground state is in some doubt; see the notes after the results.", "values": {"gap_slope_with_pressure_meV_per_GPa": -6.6, "gap_slope_with_log_volume_eV": 1.03, "least_direct_gap_slope_with_log_volume_eV": 1.05, "log_moment_slope_with_log_volume": 0.45, "hydrostatic_bulk_modulus_GPa": 156}, "structure": {"cell": {"a": 9.859, "b": 5.848, "c": 4.905, "beta": 102.15}, "sites": [["Zn", "4i", 0.2892, 0, 0.9081], ["V", "2a", 0, 0, 0], ["V", "4h", 0, 0.2655, 0.5], ["O", "4i", 0.0997, 0, 0.356], ["O", "4i", 0.3948, 0, 0.6152], ["O", "8j", 0.1189, 0.2281, 0.8552]], "relaxed_in": "r²SCAN+U (U = 1 eV on V)", "starting_structure": "a calculated one from the Alexandria database"}, "ground_state": {"method": "r²SCAN+U", "program": "dft", "energy_above_hull_meV_per_atom": 46, "band_gap_eV": 1.09, "magnetic_order": "antiferromagnetic"}, "notes_on_the_results": {"notes": ["With 2% less and more volume (steps of 0.02 in ln V), and the shape and atoms relaxed, in the same magnetic order, the pressure changes by +3.26 and −3.00 GPa, which is a bulk modulus of 156 GPa. Each 1% of volume changes a by 0.48%, b by 0.32% and c by 0.22%, and the angles too.", "The r²SCAN+U gap changes by −20 meV when squeezed and by +21 meV when stretched, so dE/d ln V is 1.03 eV and dE/dP is −6.6 meV per GPa.", "The least direct gap changes by −20 meV when squeezed and by +22 meV when stretched, so its dE/d ln V is 1.05 eV and its dE/dP is −6.7 meV per GPa.", "The integral of the spin density's size, which is 0.26 μB per atom, changes by −0.91% when squeezed and by +0.89% when stretched, so d ln m/d ln V is 0.45.", "The remaining notes are on the crystal's structure and ground state.", "Another structure of this formula, one from the Materials Project in space group P31c, lies 18 meV per atom below the crystal."]}, "run_times": {"this_property": ["r²SCAN+U relaxation in a fixed cell, 9 runs (26 atoms, 160 k-points, spin-polarised): from 45 s (2 steps) to 2.4 min (5 steps) on 16 vCPUs (AMD EPYC), summing to 13 min.", "r²SCAN+U single point with band energies, 3 runs (26 atoms, 160 k-points, spin-polarised): from 34 s to 41 s (both of those: bands at 63 k-points) on 16 vCPUs (AMD EPYC), summing to 1.9 min.", "Together these used 3.9 vCPU-hours."]}}